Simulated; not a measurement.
{"film": "amorphous In–Ga–Zn oxide (In:Ga:Zn = 1:1:2)", "defect": "one added H", "method": "Plane-wave PAW DFT in VASP 6.6.1, with the potentials In_d, Ga_d_GW, Zn, O and H, at 450 eV, in a periodic amorphous cell of about 72 metal atoms, made self-consistent at the one k-point (¼, ¼, ¼). Each run begins with a rough one in PBEsol, which in a charged cell gives a BRMIX warning, as it starts from neutral atoms. Every run is a single point at a structure that r²SCAN relaxed in our DFT code, in a cell that a learned potential had quenched. A defect's structure is a minimum from a search about one site. It needn't be the lowest there, nor its charge the stable one. The cell has one defect for about 100 O, and a uniform background cancels any charge. Its O are matched to the perfect film's by the least movement, which also names any vacant site, and a distance from the defect is from the nearest of that site and its H. r²SCAN and LAK are meta-GGAs, and HSE06 is a screened hybrid. A quadrupole coupling, as NMR sees it, is C_Q = eQV_zz/h, where V_zz is the largest principal value in size of the electric field gradient at the nucleus, with the atoms at rest and no spin. η is that tensor's asymmetry, from 0 to 1, and near 1 the sign of C_Q means little. Q is 2.85783 for ²H, −25.58 for ¹⁷O, 772 for ¹¹⁵In, 107 for ⁷¹Ga and 122 for ⁶⁷Zn, in mb (Pyykkö, Mol. Phys. 116, 1328, 2018), the last good to 8%. The cores are frozen, so their polarisation is left out. The atoms described are any H, any hydroxyl's O, the nearest metal to any H on metal and, where electrons are trapped, the nearby metal or pair of metals whose spheres gain most s electrons in r²SCAN. Beside an H, those must also match the metals that hold the electrons in our DFT code. If that leaves no O or no metal, the most changed one is added, which is that within 4 Å whose 1s level the defect moves most, up or down. In, Ga and Zn count as bonded to O within 2.65, 2.35 and 2.5 Å, and to H within 2.45, 2.2 and 2.25, and H to O within 1.3.", "film's_making": "The film is modelled by 8 cubic, periodic and stoichiometric cells of 162 atoms, with no surface and no hydrogen of their own. A learned potential cooled each from a melt, at 30 K/ps from 1,900 to 700 K, at no pressure. Most compositions were cooled more slowly, but those like this one then tend to crystallise. r²SCAN relaxed the cells to zero pressure, though a cube keeps a shear stress of about 1 GPa, and aged them: it put a vacancy (neutral, and +2) or a proton at each O, or a hydride beside each metal atom, relaxed, undid that and relaxed again, and kept any form that was over 0.04 eV lower with no O–O or metal–metal bond. A wider search can still find lower ones. A sputtered or ALD film isn't made so, and its structure may differ.", "known_errors": "Against PySCF's r²SCAN with all electrons in 11 small molecules, the gradients at In, Ga and Zn were on average 10 to 12% too small with the usual potentials, and 2 to 4% with semicore ones, which free the next s and p shells. With either they were about 4% too small at O, and 3% too large at H. In four cells of amorphous InGaZnO₄, semicore potentials raised In's by 10%, Ga's by 9% and Zn's by 4%. No value here is corrected for that. In five defects' cells with the usual potentials, a cutoff of 600 eV or four k-points moved an element's in r²SCAN by under 1% on average. No larger cell was tried, and no second code has repeated a film.", "lab_check": "Against seven measured couplings of Zn, Ga and O in crystalline oxides and hydroxides, r²SCAN's median miss was 20%, which misses our bar of 15%, LAK's 20% and HSE06's 18%. r²SCAN's were 20 to 26% too small at three Ga, 43% at the one Zn, and up to 17% too large at three O. With semicore potentials, which we tried afterwards, its median miss was 18%. We found none at In or H, or in a film.", "series": "Quadrupole couplings: added H atoms in amorphous In–Ga–Zn oxide (In:Ga:Zn = 1:1:2)", "cell": {"name": "cell 8, site 121", "atoms_with_no_defect": "In18 Ga18 Zn36 O90", "side_Å": 12.73, "film's_density_g/cm³": 5.67}, "charge": "−1", "hydrogen_is": "H on metal", "atoms_within_4_Å_of_the_defect_or_described_below,_by_their_numbers_in_this_cell,_xyz_in_Å": "H 162: 0.00 0.00 0.00; Zn 49: -0.12 -0.36 1.67; Ga 30: 1.57 -0.40 -0.63; O 119: 0.86 -2.23 -0.76; O 146: 2.23 1.27 -0.24; Zn 53: -2.03 1.53 0.53; O 121: -1.69 0.58 2.16; O 77: 1.39 0.43 2.63; O 83: -0.75 2.97 0.17; O 114: 0.15 -2.23 2.11; O 105: 2.77 -1.28 0.64; O 129: -2.97 0.57 -0.85; Ga 33: 1.50 -2.64 0.94; O 143: -0.77 1.54 -2.86; In 9: 1.40 3.00 0.46; O 94: 2.44 -0.39 -2.29; O 89: -2.06 -1.50 -2.22; Zn 68: -0.46 -2.73 -2.01; Ga 22: -2.23 0.38 -2.75; Ga 28: -3.24 -1.30 -0.81; O 126: -3.10 -1.93 0.89", "about_this_form": ["This form came from a search for H on metal, which usually isn't the lowest at this charge: in r²SCAN a hydroxyl beside a metal–metal bond is often lower.", "The film doesn't go back once this defect is undone, so its changes include a lasting rearrangement."], "nuclei": [{"nucleus": "²H of atom 162", "is": "an H on metal", "neighbours_(and_how_many_O_each_metal_has)": "Zn at 1.71 Å (3 O), Ga at 1.74 Å (4 O); nearest O at 2.51 and 2.58 Å", "C_Q_MHz": {"r²SCAN": 0.046, "LAK": 0.048, "HSE06": 0.048}, "η": {"r²SCAN": 0.77, "LAK": 0.76, "HSE06": 0.77}}, {"nucleus": "¹⁷O of atom 146", "is": "the most changed O within 4 Å", "neighbours_(and_how_many_O_each_metal_has)": "Ga at 1.84 Å (4 O), Zn at 1.95 Å (4 O), In at 2.04 Å (5 O)", "from_the_defect_Å": 2.58, "in_the_perfect_film": "Ga at 1.80 Å (4 O), Zn at 2.02 Å (4 O), In at 2.10 Å (5 O)", "moved_from_there_Å": 1.76, "in_the_perfect_film_in_r²SCAN": {"C_Q_MHz": 4.43, "η": 0.47}, "C_Q_MHz": {"r²SCAN": 4.25, "LAK": 3.89, "HSE06": 4.43}, "η": {"r²SCAN": 0.47, "LAK": 0.44, "HSE06": 0.51}}, {"nucleus": "⁶⁷Zn of atom 49", "is": "the nearest metal to an H on metal", "neighbours": "O at 1.90, 1.95 and 1.96 Å; H at 1.71 Å; nearest metal Ga at 2.85 Å", "from_the_defect_Å": 1.71, "in_the_perfect_film": "O at 1.89, 1.94, 1.98 and 2.02 Å; nearest metal Ga at 2.89 Å", "moved_from_there_Å": 0.19, "in_the_perfect_film_in_r²SCAN": {"C_Q_MHz": 19.2, "η": 0.5}, "C_Q_MHz": {"r²SCAN": -12.8, "LAK": -12.9, "HSE06": -13.2}, "η": {"r²SCAN": 0.31, "LAK": 0.28, "HSE06": 0.24}}], "other_atoms_within_4_Å": {"columns": "the atom (and its neighbours), its distance from the defect in Å, C_Q in MHz in the perfect film in r²SCAN, the same here in r²SCAN, LAK and HSE06, and η here in r²SCAN", "rows": ["Ga 30 (4 O and 1 H, was 4 O) 1.74 20.0 21.2 21.4 22.1 0.76", "O 119 (Ga2Zn) 2.51 5.28 5.39 5.01 5.55 0.38", "Zn 53 (4 O) 2.59 25.1 23.1 23.6 23.7 0.14", "O 121 (InZn2) 2.81 -2.79 -2.20 -2.06 -2.32 0.32", "O 77 (InGaZn) 3.01 -4.68 4.97 4.65 5.16 0.74", "O 83 (In3Zn) 3.07 -1.76 -2.11 -1.93 -2.25 0.55", "O 114 (Ga2Zn) 3.08 5.74 5.54 5.20 5.71 0.60", "O 105 (Ga2Zn) 3.12 3.41 -3.03 -2.91 3.14 0.99", "O 129 (InGa2Zn) 3.14 2.23 2.71 2.58 2.79 0.53", "Ga 33 (4 O, was 5 O) 3.18 17.2 15.7 15.7 16.0 0.07", "O 143 (In2Ga) 3.34 5.15 4.77 4.41 5.03 0.61", "In 9 (5 O) 3.35 154 212 207 224 0.12", "O 94 (Ga2Zn) 3.37 5.84 5.35 4.95 5.58 0.17", "O 89 (Ga2Zn) 3.38 3.90 3.83 3.62 4.00 0.33", "Zn 68 (4 O) 3.42 -17.5 -18.3 -18.5 -19.3 0.59", "Ga 22 (5 O) 3.56 -5.0 -3.8 -3.8 -3.9 0.81", "Ga 28 (4 O) 3.58 -19.1 15.9 16.0 -16.5 1.00", "O 126 (InGa2) 3.76 5.64 5.41 5.03 5.63 0.49"]}, "run_times": ["r²SCAN ground state, with core levels and field gradients, in VASP, 2 runs (162 to 163 atoms): 594 to 724 s each on 16 vCPUs (AMD EPYC).", "LAK ground state, with core levels and field gradients, in VASP (163 atoms): 1,346 s on 16 vCPUs (AMD EPYC).", "HSE06 ground state, with core levels and field gradients, in VASP (163 atoms): 3,314 s on 16 vCPUs (AMD EPYC)."]}